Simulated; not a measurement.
{"formula": "FeMoSbO6", "space_group": "P4_2nm", "property": "Mössbauer parameters", "of": {"nucleus": "121Sb"}, "method": {"name": "r²SCAN", "program": "dft", "known_error": "In our tests its isomer shifts missed 16 measured ones by 0.5 mm/s on average, and its quadrupole couplings missed 83 measured ones of various elements, three of them Sb's, by 10% in the median."}, "notes": ["The parameters are for atoms at rest. Velocities are for the γ ray of 37.13 keV. They are calculated without the U, on the structure and in the magnetic order that r²SCAN+U gave. The coupling is eQVzz, for the ground level's tabulated quadrupole moment Q of −543 mb (Stone, IAEA, INDC(NDS)-0833, 2021).", "The hyperfine field rests on the calculated magnetic order, leaves out its orbital and dipolar parts, and isn't given as a value. At Sb in Pd₂MnSb it was 15% too large (Phys. Rev. C 13, OSTI 7362589).", "The isomer shift is against InSb, from the density at the nucleus by a straight line that is fitted to the measured shifts of 16 sites. In our tests that line put InSb itself at +0.47 mm/s, and not at zero. How well it ranks similar crystals hasn't been tested.", "Spin–orbit coupling is left out, which can move the gradients at and beside Sb. In our tests it moved some heavy elements' by next to nothing, and Bi's in Bi₂Se₃ by over half.", "The gradients are those of the magnetic state, whose order, uneven filling of the orbitals or slight distortion can give a site a gradient or an asymmetry that the structure's symmetry forbids.", "The remaining notes are on the crystal's structure and ground state.", "The gap in r²SCAN+U may be too narrow, but a U on Mo or W can also open a gap in a crystal that is really a metal.", "r²SCAN+U can choose the wrong magnetic order, or give one to a crystal that really has none."], "caution": "Some of these results are doubtful; see the notes after them.", "structure": {"cell": {"a": 4.633, "c": 9.487}, "sites": [["Fe", "2a", 0, 0, 0], ["Mo", "2a", 0, 0, 0.3345], ["Sb", "2a", 0, 0, 0.6648], ["O", "4c", 0.1896, 0.1896, 0.4976], ["O", "4c", 0.2015, 0.2015, 0.1728], ["O", "4c", 0.2082, 0.2082, 0.821]], "relaxed_in": "r²SCAN+U (U = 2.5 eV on Fe and 2.7 eV on Mo)", "starting_structure": "a calculated one from the Alexandria database"}, "values": {"sites": {"Sb": {"isomer_shift_mm_per_s": 6.73, "quadrupole_coupling_mm_per_s": 4.27, "Vzz_1e21_V_per_m2": -9.74, "asymmetry": 0.65, "Vzz_axis": "at right angles to c (towards a neighbouring O)", "contact_hyperfine_field_T": null}}}, "ground_state": {"method": "r²SCAN+U", "program": "dft", "energy_above_hull_meV_per_atom": 34, "magnetic_order": "antiferromagnetic"}, "notes_on_the_results": {"notes": ["At Sb the calculation gives a contact hyperfine field of size 0.9 T.", "By Löwdin's projections, Sb's valence shell holds 1.04 s and 1.73 p electrons, of which the p orbital along the axis of Vzz holds 0.58 electrons, and the two across it 0.57 each on average. These counts move charge from anions to cations, so they compare only between sites with like neighbours, and to about 0.03 electron. In our tests an imbalance of under 0.2 electron followed the gradient poorly. In a few test crystals an s electron was worth about −19 mm/s of shift, and a p electron +1.", "By the DFT code in r²SCAN the crystal is a metal, with moments of up to 3.45 μB, so these values are of another state than the DFT code's in r²SCAN+U.", "The remaining notes are on the crystal's structure and ground state.", "The electrons with a U may settle in several states, and this is the lowest that a search found in this cell."]}, "run_times": {"this_property": ["r²SCAN single point (36 atoms, 32 k-points, spin-polarised): 89 s on 4 vCPUs (AMD EPYC).", "r²SCAN single point, 2 runs (36 atoms, 243 k-points, spin-polarised): 97 s to 2.0 min each on 16 vCPUs (AMD EPYC).", "r²SCAN single point with electric field gradients, 2 runs (36 atoms, spin-polarised): 77 s (147 k-points) and 2.0 min (243 k-points) on 16 vCPUs (AMD EPYC).", "Together these used 1.9 vCPU-hours."]}}